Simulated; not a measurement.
{"formula": "KSrNpO4", "space_group": "I4mm", "property": "magnetic ground state among collinear orders", "method": {"name": "r²SCAN", "program": "dft", "known_error": "On compounds of Ce, Yb and the actinides in our tests, it told rightly whether a magnet has a net moment or is an antiferromagnet in 29 of 41, and gave moments to 30 of 43 that have no magnetic order."}, "notes": ["The moments are spins alone, and a site's is that within a sphere whose radius is about 0.4 of its atom's shortest bond.", "A label such as O1 counts that element's sites, in the structure's order.", "The values with spin–orbit coupling rest on a further run, with no atom moved and the spins started along c. All the others leave it out. A small change in an actinide's spin doesn't show that the coupling matters little.", "A partly filled 5f shell has several states in r²SCAN, and a calculation can end in one that is up to 0.1 eV per atom above the lowest, with another gap and another ranking of the magnetic orders.", "The moments on neptunium are the spins alone, without the orbital moment, which opposes the spin and is usually as large or larger. The real moments on neptunium, and their order, may be quite different, or they may vanish.", "r²SCAN puts the filled 5f levels of neptunium too high and the empty ones too low, so the real gap may be much wider than r²SCAN's, as it was by 1.5 to 2 eV in our tests of three dioxides.", "With spin–orbit coupling a gap in r²SCAN is usually too narrow, so it needn't be nearer the real one than the gap without."], "caution": "Some of these results are doubtful; see the notes after them.", "values": {"magnetic_order": "ferromagnetic", "kind_of_order_is_decided_in_this_method": false, "net_moment_μB_per_formula_unit": 2.0, "magnetisation_T": 0.19, "site_moments_μB": {"Np": 1.72, "O1": -0.08, "O2": -0.08}, "with_spin_orbit": {"sizes_of_spin_moments_μB": {"Np": 1.62}, "net_spin_moment_μB_per_formula_unit": 1.91}, "without_it_on_the_same_k_points": {"sizes_of_spin_moments_μB": {"Np": 1.72}, "net_spin_moment_μB_per_formula_unit": 2.0}, "list_of_orders_from_another_structure_or_filling": [{"order": "spins opposed in half of the Np–Np pairs at 4.36 Å and half at 7.05 Å", "energy_meV_per_magnetic_atom": -132}, {"order": "spins opposed in all of the Np–Np pairs at 4.36 Å and half at 7.05 Å", "energy_meV_per_magnetic_atom": -3.5}, {"order": "spins opposed in none of the Np–Np pairs at 4.36 Å and all at 7.05 Å", "energy_meV_per_magnetic_atom": -0.1}, {"order": "parallel spins", "energy_meV_per_magnetic_atom": 0}]}, "structure": {"cell": {"a": 4.385, "c": 12.613}, "sites": [["K", "2a", 0, 0, 0], ["Sr", "2a", 0, 0, 0.2877], ["Np", "2a", 0, 0, 0.6426], ["O", "2a", 0, 0, 0.4825], ["O", "2a", 0, 0, 0.8011], ["O", "4b", 0, 0.5, 0.1587]], "relaxed_in": "r²SCAN", "starting_structure": "a calculated one from the Alexandria database"}, "ground_state": {"method": "r²SCAN", "program": "dft", "energy_above_hull_meV_per_atom": 47}, "notes_on_the_results": {"notes": ["By their coarse meshes of k-points, the list's energies can be several meV off.", "The magnetic order is undecided, since an order that lay near or below parallel spins in rougher runs has no final run on this structure. The values are for the lowest that has one. The pairs that O bridges at over 140° are Np–O–Np at 4.38 Å (169°).", "This is the lowest state found from five collinear starts. The list's distances and energies, per Np, are from rougher runs with fewer k-points, on the structure to which parallel spins first relaxed. With the two compared states relaxed and with the full k-points, the best other state lies 1.4 meV per Np higher. The gap depends on the magnetic order: on the k-points of the final runs in r²SCAN, an order with opposed spins at +1.4 meV per Np has a gap about 0.3 eV wider than the given order's. The list leaves out the state without moments, which lies at +516. In the list, the states at −0.1 and 0 are metals.", "Parallel spins gain 147 meV per Np by a distortion that changes the crystal's symmetry, to which an opposed order led. Much of that gain may come from another filling of the f orbitals, and not from the atoms' moves.", "A distortion to a lower symmetry strains the crystal by up to 0.3% and shifts atoms by up to 0.09 Å, which is averaged out in the structure that is given.", "Another order, which lay 3.5 meV per Np below parallel spins in the rougher runs, has no final run on this state's structure. So their lead may be smaller.", "The list is from before parallel spins gained 147 meV per Np, so its differences hold much of that gain, and aren't couplings of the spins."]}}